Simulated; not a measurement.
{"formula": "Ag3CuF7", "space_group": "Cc", "property": "magnetic ground state among collinear orders", "method": {"name": "r²SCAN+U (U = 3 eV on Cu)", "program": "dft", "known_error": "It can choose the wrong order, or give one to a crystal that really has none, and on three antiferromagnets of divalent Cu in our tests, r²SCAN with a U made the strongest coupling 1.3 to 1.9 times the measured one. Its competing phases and elements may have used any of our builds. Put on one zero, their energies agreed within 0.13 meV per atom in nine of ten, but about one magnetic run in fifty ended in another state."}, "notes": ["The moments are spins alone, and a site's is that within a sphere whose radius is about 0.4 of its atom's shortest bond.", "A label such as Ag3 counts that element's sites, in the structure's order.", "Where Cu is beyond divalent, the gap and the moments can be false: r²SCAN with a U gave both to LaCuO₃, whose films are paramagnetic metals (Wang et al., arXiv:2504.07369, 2025).", "With a U, an order of the d orbitals can distort a crystal far more than it really does."], "caution": "Some of these results are doubtful; see the notes after them.", "values": {"magnetic_order": "ferrimagnetic", "kind_of_order_is_decided_in_this_method": false, "net_moment_μB_per_formula_unit": 0.0, "site_moments_μB": {"Ag3": [0.51, -0.51], "Ag2": [0.43, -0.43], "Ag1": [0.13, -0.13], "Cu": [0.77, -0.77], "F7": [0.12, -0.12], "F1": [0.14, -0.14], "F4": [0.03, -0.03], "F6": [0.04, -0.04], "F3": [0.04, -0.04], "F5": [0.11, -0.11]}, "list_of_orders_from_another_structure_or_filling": [{"order": "parallel spins", "energy_meV_per_magnetic_atom": 0}, {"order": "spins opposed in half of the Ag–Cu pairs at 3.41 Å, none at 3.48 Å, none of the Ag–Ag pairs at 3.66 Å, none of the Ag–Cu pairs at 4.02 Å and none of the bridged Ag–Cu pairs at 4.12 Å", "energy_meV_per_magnetic_atom": 2.1}, {"order": "spins opposed in half of the Ag–Cu pairs at 3.41 Å, none at 3.48 Å, all of the Ag–Ag pairs at 3.66 Å, none of the Ag–Cu pairs at 4.02 Å and none of the bridged Ag–Cu pairs at 4.12 Å", "energy_meV_per_magnetic_atom": 2.1}, {"order": "Ag opposed to Cu (spins opposed in all of the Ag–Cu pairs at 3.41 Å, all at 3.48 Å, none of the Ag–Ag pairs at 3.66 Å, all of the Ag–Cu pairs at 4.02 Å and all of the bridged Ag–Cu pairs at 4.12 Å)", "energy_meV_per_magnetic_atom": 14.5}]}, "structure": {"cell": {"a": 8.163, "b": 7.231, "c": 10.27, "beta": 94.67}, "sites": [["Ag", "4a", 0, 0.0298, 0], ["Ag", "4a", 0.0048, 0.4306, 0.4966], ["Ag", "4a", 0.248, 0.2639, 0.2556], ["Cu", "4a", 0.2476, 0.2337, 0.7472], ["F", "4a", 0.0266, 0.309, 0.0808], ["F", "4a", 0.0335, 0.2092, 0.3557], ["F", "4a", 0.2278, 0.4649, 0.8384], ["F", "4a", 0.246, 0.3745, 0.5905], ["F", "4a", 0.2532, 0.0938, 0.9049], ["F", "4a", 0.2641, 0.0013, 0.1636], ["F", "4a", 0.4736, 0.3134, 0.1827]], "relaxed_in": "r²SCAN+U (U = 3 eV on Cu)", "starting_structure": "a calculated one from the Alexandria database"}, "ground_state": {"method": "r²SCAN+U", "program": "dft", "energy_above_hull_meV_per_atom": 45}, "notes_on_the_results": {"notes": ["By their coarse meshes of k-points, the list's energies can be several meV off.", "The runs in the list of orders had another structure, spin state or filling of the orbitals than the ground state, so their energies don't measure the coupling of its spins.", "The crystal's relaxation began in space group Cm with 11 atoms in the primitive cell, and didn't keep that symmetry.", "The magnetic order is undecided, since the orders that were compared may have ended in different structures or states. The values are for the one that ends lowest. Its opposed Ag and Cu moments are equal, as in an antiferromagnet, and it counts as ferrimagnetic only because the cell that was calculated lacks the symmetry that relates their sites in the structure that is given. Spins are parallel out to 3.39 Å, and opposed in all of the Ag2–Cu pairs at 3.43 Å and in all of the Ag2–Ag3 pairs at 3.51 Å.", "This is the lowest state found from 33 collinear starts. The list's distances and energies, per magnetic atom, are from rougher runs with fewer k-points, on the structure to which parallel spins first relaxed. The order that ends lowest has half of Ag–Cu at 3.41 Å, all at 3.48 Å, none of Ag–Ag at 3.66 Å, all of Ag–Cu at 4.02 Å and all of bridged Ag–Cu at 4.12 Å opposed. With the two compared states relaxed and with the full k-points, this state lies 12.5 meV per magnetic atom below parallel spins. The list leaves out further states, from +3.6 up. The atoms that count as magnetic here are 2/3 of the Ag and all of the Cu.", "This order ends lower than any in the list, after a relaxation that strains the crystal by up to 5.3% and shifts atoms by up to 0.70 Å.", "Parallel spins end 35 meV per magnetic atom lower from a later start than from their first one, which may come from another structure, other moments or another filling of the orbitals.", "The electrons with a U may settle in several states, and this is the lowest that a search found in this cell. The orbitals with a U have less symmetry than the starting structure, and the atoms were free to follow.", "The crystal has moments on Ag, which has no U, and in our tests on such compounds the gap in r²SCAN+U was typically a third of HSE06's."]}}